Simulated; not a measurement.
{"formula": "Mg2Ni2In", "space_group": "C2/c", "property": "orbital make-up of the electronic states", "method": {"name": "r²SCAN, with Löwdin's projections of the states", "program": "our DFT code", "known_error": "In our tests on 61 crystals, our DFT code and VASP agreed within 0.05 eV on a centre and 1 point on a share nine times in ten, but another choice of orbitals often changes a share by 10 to 60% of itself, and typically moves a centre by 0.1 eV, or by 0.3 for an early metal's d and 0.7 for a metal's p."}, "notes": ["Our DFT code projects the states on free atoms' orbitals, made orthogonal by Löwdin's method, and our own script averages over energy, so counts and shares are approximate.", "A shell's centre is the mean energy of the middle 80% of its filled states, over all its element's atoms, and its marks are the means around their 10% and 90% points. Its count includes its share of the bonds, so a formally empty shell has one too.", "Energies are from the Fermi level, and states are counted down to −12 eV, or −17 for In 5s and In 5p. A shell may have gaps between its marks, so its centre is a mean and needn't be a level. Weight in a distant band can pull a mark far out, and the centre too.", "Densities of states are of both spins, and are converged to about 5%, except beside narrow peaks and in dips. Those at the Fermi level are averaged over about 0.1 eV, so beside a steep edge they take in its tail.", "The rest of the states lies in shells that aren't named, such as most elements' outer s, or in no orbital, as between the atoms. Most metals' empty p shells aren't projected on, so their neighbours' counts and shares take in part of that weight.", "These states are calculated without spin–orbit coupling, which would split In 5p."], "values": {"filled_shells": {"Ni 3d": {"electrons_per_atom": 9.0, "centre_eV": -1.61, "lower_mark_eV": -2.7, "upper_mark_eV": -0.7}, "In 5s": {"electrons_per_atom": 1.5, "centre_eV": -6.22, "lower_mark_eV": -8.2, "upper_mark_eV": -2.0}, "In 5p": {"electrons_per_atom": 3.1, "centre_eV": -3.18, "lower_mark_eV": -5.5, "upper_mark_eV": -0.7}}, "states_at_the_fermi_level_per_eV_per_atom": 0.34, "mean_states_per_eV_per_atom_in_ranges_from_the_fermi_level": {"−1.5 to 0 eV": 1.41, "−0.3 to 0 eV": 0.43, "0 to 0.3 eV": 0.37, "0 to 1.5 eV": 0.35}, "shares_at_the_fermi_level_percent": {"Ni 3d": 49, "In 5p": 26, "In 5s": 3, "the rest": 22}, "states_at_the_fermi_level_per_eV_per_atom_of_its_element": {"Ni 3d": 0.41, "In 5s": 0.051, "In 5p": 0.44}}, "structure": {"cell": {"a": 9.232, "b": 4.999, "c": 7.441, "beta": 106.03}, "sites": [["Mg", "8f", 0.1561, 0.1577, 0.1514], ["Ni", "8f", 0.1377, 0.347, 0.5], ["In", "4e", 0, 0.6787, 0.25]], "relaxed_in": "r²SCAN", "starting_structure": "a calculated one from the Alexandria database"}, "ground_state": {"method": "r²SCAN", "program": "our DFT code", "energy_above_hull_meV_per_atom": 53, "magnetic_order": "none"}, "notes_on_the_results": {"notes": ["Within 1.5 eV of the Fermi level the density of states, per eV and atom and averaged over about 0.1 eV, is highest (2.94) at −1.40 eV. It stays above half of that from −2.28 to −0.98 eV, which reaches beyond those 1.5 eV. Within 1.5 eV of the Fermi level it is lowest (0.27) at +1.30 eV."]}, "run_times": {"this_property": ["Our DFT code, r²SCAN single point with density of states (10 atoms, 320 k-points, 2,025-point k-mesh for the density of states): 42 s on 16 vCPUs (AMD EPYC)."]}}